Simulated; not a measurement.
{"title": "On bare monoclinic HfO₂(-111), one Hf atom takes 4 tfac", "sort": "removal by an acid", "process": "A model of a step in thermal atomic layer etching. Materials and reagents are varied systematically, so this pair needn't be a known or workable etch.", "surface": "bare monoclinic HfO₂(-111). The reacting atom is one of the top Hf atoms, chosen for its low coordination. It starts with 6 O as neighbours.", "notation": "Each energy is that of its equation's right side less the left, so it's negative where energy is released. What isn't in square brackets is a gas. tfac is trifluoroacetylacetonate.", "series": [{"series": "On oxides, a metal atom takes 4 tfac", "what_changes": "the surface", "here": "bare monoclinic HfO₂(-111)"}, {"series": "On bare monoclinic HfO₂(-111), one Hf atom takes 4 of an anionic ligand", "what_changes": "the ligand", "here": "tfac"}, {"series": "On bare monoclinic HfO₂(-111), one Hf atom takes one tfac after another", "what_changes": "their number", "here": 4}, {"series": "On oxides, a metal atom takes as many tfac as its valence", "what_changes": "the surface", "here": "bare monoclinic HfO₂(-111)"}], "method": {"slab": "The slab was cut from the bulk crystal, with 3 trilayers, of which the lowest is held. Its back is bare and relaxed. For this record DFT relaxed all but the 36 held atoms of the slab's 108 (Hf₃₆O₇₂), in a periodic cell of 11.87 by 12.09 Å at 114° (1.31 nm²) that is 27.5 Å high.", "dft": "Plane-wave PAW DFT in our DFT code, with a cutoff of 570 eV (around which the plane waves fade out), the Γ point alone, Gaussian smearing of 0.02 eV and a dipole correction. Each gas is one molecule in a box, at the same cutoff. Structures were converged on r²SCAN+rVV10's own forces, to 0.03 eV/Å unless a doubt says otherwise, by our optimiser, in which a learned potential only chooses the next point. Each energy is then a single point with a search for lower electronic states, magnetic ones included. The values in HSE06-D3(BJ), rev-vdW-DF2, RPBE and ωB97M-V are such single points on r²SCAN+rVV10's structures, and not those methods' own minima or saddles. RPBE has no dispersion term, so can put a state that dispersion binds, as it does a large adsorbed molecule, far too high.", "search": "Each changed surface was searched with the potential PET-MAD-S 1.6, learned from r²SCAN without spin, with D3(BJ) added, in 480 to 576 relaxations from random starts, short hot dynamics, ligands placed anew, hops of anions and hops of protons. Only forms in which every ligand is whole and bonded to the reacting atom, and no other metal atom has moved by over 1.6 Å, were counted. Those counts include a deeper search, from new starts and with more moves of anions, for the surface with 3 tfac on its Hf atom and 3 H on its O atoms, the surface with 4 tfac on its Hf atom and 4 H on its O atoms and the surface without its Hf atom and with 4 H in its place. The vacancy was also searched without the limit on moves, which gained 0.1 eV at most. More starts were then made from these states' forms and their relatives' (with other ligands, or more or fewer, on this slab or a like one), and most were first relaxed and ranked with a second learned potential. Such a start led DFT to the given form of [the surface with 3 tfac on its Hf atom and 3 H on its O atoms]. This record's counts and times leave out that ranking, and the starts that weren't kept. Molecules' shapes and spins were searched with the learned potential OrbMol-v2. DFT relaxed the lowest one or few of each, and its own lowest is given. A lower form may exist.", "crystal": "The bulk crystal is HfO₂ in the space group P2_1/c, relaxed in r²SCAN+rVV10, with a 4×4×4 mesh of k-points."}, "known_errors": ["This sort missed our check against whether acetylacetone etches oxide powders continuously, a little or not at all, which tests only an order. Over 9 cases, the energy of an atom's whole removal from one flat face in r²SCAN+rVV10 put 7 of 20 like pairs (35%) in the measured order, where the mark was 75% and chance gives 50%. So these energies alone don't tell which oxides an acid etches. No other acid was tested. Split afterwards, 4 of 6 pairs of one valence were right, but only 3 of the other 14. The likely reason is that these energies lack the entropy of the gas that is used up, and so favour a metal that takes more ligands.", "A search with twice the effort and another seed led DFT to a form of one of the changed surfaces over 0.1 eV lower in 11 of 46 repeated cases (by up to 1.33 eV). Those repeats were made without any deeper search. On halides, slabs with 1.5 to 2.1 times the atoms changed 12 cases' energies by 0.076 eV on average (2.1% of their mean size), and by at most 0.22. VASP, on the same structures and where it found the same total moments, changed 26 cases' energies by 0.035 eV on average (1.3% of their mean size), and by at most 0.18. A finer k-mesh changed 24 cases' energies by 0.007 eV on average (0.2% of their mean size), and by at most 0.08.", "With two or more ligands on the atom, one search alone can miss a far lower form. ", "Molecules and crystals passed our check of the changes between like cases, against measured or tabulated enthalpies, which include the vibrations that these energies lack. r²SCAN+rVV10's mean errors, with their shares of the enthalpies' mean size, were 0.17 eV (5%) for 19 sublimations of halides, 0.10 eV (9%) for 13 gaseous dimers and adducts, 0.31 eV (33%) for 9 gas reactions that each exchange two to four F for Cl (half of it from InF₃ alone) and 0.33 eV (35%) for 4 reactions that form gaseous acetylacetonates. In the first two groups its values mostly lie above the enthalpies. On r²SCAN+rVV10's structures the four shares were 4, 8, 50 and 52% in HSE06-D3(BJ); 11, 10, 39 and 46% in rev-vdW-DF2; 43, 42, 41 and 53% in RPBE; 4, 5, 35 and 24% in ωB97M-V.", "Energies are electronic ones, extrapolated to no smearing, with no zero-point, thermal or entropy terms and no spin–orbit coupling. They hold for this slab and coverage, and the slab's size wasn't varied for this case.", "These are differences between minima. No barrier was calculated, nor any decomposition of the ligands, and each gas is the one written molecule, though some would condense or form larger ones."], "doubts": ["Some of these results are doubtful; see the notes after them."], "values": [{"quantity": "energy to take up the last ligand from its acid", "definition": "[the surface with 3 tfac on its Hf atom and 3 H on its O atoms] + Htfac → [the surface with 4 tfac on its Hf atom and 4 H on its O atoms]", "eV": {"r²SCAN+rVV10": -1.59, "HSE06-D3(BJ)": -1.64, "rev-vdW-DF2": -1.43, "ωB97M-V": -1.73}}, {"quantity": "energy for the atom to leave with its ligands", "definition": "[the surface with 4 tfac on its Hf atom and 4 H on its O atoms] → [the surface without its Hf atom and with 4 H in its place] + Hf(tfac)₄", "eV": {"r²SCAN+rVV10": 4.63, "HSE06-D3(BJ)": 4.7, "rev-vdW-DF2": 3.65, "RPBE": -0.89, "ωB97M-V": 4.96}, "agreement": "The 4 methods with dispersion agree on the sign, and span 1.31 eV, or 28% of r²SCAN+rVV10's value. RPBE, without dispersion, has the opposite sign to r²SCAN+rVV10."}, {"quantity": "energy of the whole removal from this site", "definition": "[the starting surface] + 4 Htfac → [the surface without its Hf atom and with 4 H in its place] + Hf(tfac)₄", "eV": {"r²SCAN+rVV10": -2.84, "HSE06-D3(BJ)": -2.31, "rev-vdW-DF2": -2.36, "RPBE": -1.06, "ωB97M-V": -2.97}, "agreement": "The 4 methods with dispersion agree on the sign, and span 0.66 eV, or 23% of r²SCAN+rVV10's value. RPBE, without dispersion, has the same sign as r²SCAN+rVV10."}, {"quantity": "energy of the whole removal from the bulk crystal", "definition": "[one Hf atom's share of the bulk crystal] + 4 Htfac → Hf(tfac)₄ + 2 H₂O", "eV": {"r²SCAN+rVV10": -0.33, "HSE06-D3(BJ)": 0.04, "rev-vdW-DF2": -0.19, "RPBE": 0.26, "ωB97M-V": -0.52}, "agreement": "The 4 methods with dispersion disagree on the sign, and span 0.56 eV, or 170% of r²SCAN+rVV10's value. RPBE, without dispersion, has the opposite sign to r²SCAN+rVV10."}], "notes": ["In the search for the surface with 3 tfac on its Hf atom and 3 H on its O atoms, the learned potential met a form 2.10 eV below the given one, in which a ligand was no longer bonded to the reacting atom, and which DFT didn't calculate. That form was passed over, so the state may be metastable.", "With 3 tfac, 1 proton lies under the surface, and no way there was calculated. So that state's energy isn't that of binding on top.", "In the search for the surface with 4 tfac on its Hf atom and 4 H on its O atoms, DFT met a form 0.15 eV lower in which a ligand was no longer bonded to the reacting atom. That form was passed over, so the state may be metastable.", "With 4 tfac, the Hf atom has moved 4.2 Å from its site, and is already partly removed."], "states": {"about": "All of these are r²SCAN+rVV10's, unless a key names another method. An atom's number is its place in the cell, and a bonded neighbour is any atom within about 1.3 times the sum of the covalent radii. A slab's gap and edges are those of the whole thin slab at its k-points, surface states and underside included, so they aren't the material's own. Where a molecule has no bound empty level, its LUMO is a state of its box. The dipole is the whole cell's, and is positive where its positive end is on top. Numbers differ from state to state. Positions are those of the reacting atom, its ligands and their bonded neighbours, or of the atoms around a vacancy, with the vacuum along +z.", "each": [{"state": "the starting surface", "formula": "Hf₃₆O₇₂", "bonded_neighbours_Å": {"Hf99": "O106 1.97, O75 1.99, O96 2.11, O78 2.24, O102 2.26, O105 2.26"}, "bonds_that_tie_it_to_the_surface_Å": {"Hf99": [1.97, 1.99, 2.11, 2.24, 2.26, 2.26]}, "bader_charges_e": {"Hf99": 2.69}, "gap_eV": {"r²SCAN+rVV10": 4.56, "HSE06-D3(BJ)": 5.67}, "band_edges_from_the_vacuum_eV": {"r²SCAN+rVV10": {"highest_filled": -6.86, "lowest_empty": -2.3}, "HSE06-D3(BJ)": {"highest_filled": -7.54, "lowest_empty": -1.87}}, "dipole_e_Å": 0.0, "positions_Å": "O75 -0.26 2.71 12.28; O78 -3.05 3.57 12.62; O96 0.09 5.15 13.83; Hf99 -1.19 3.47 13.87; O102 -2.40 1.60 14.22; O105 -2.34 5.36 14.33; O106 0.33 2.60 14.77"}, {"state": "the surface with 3 tfac on its Hf atom and 3 H on its O atoms", "formula": "Hf₃₆C₁₅H₁₅O₇₈F₉", "other_starts_relaxed_by_dft_lie_higher_by_eV": [0.18, 0.18, 0.3, 0.3], "bonded_neighbours_Å": {"Hf99": "O106 1.94, O96 1.98, O140 2.14, O121 2.16, O105 2.20, O149 2.33, O126 2.60", "H109": "O108 0.97", "H110": "O75 0.97", "H111": "O102 0.98"}, "bonds_that_tie_it_to_the_surface_Å": {"Hf99": [1.94, 1.98, 2.2]}, "ligands'_bonds_to_metal_atoms_Å": ["tfac: O112–Hf89 2.18, O121–Hf99 2.16", "tfac: O126–Hf88 2.30, O126–Hf99 2.60, O135–Hf83 2.61, O135–Hf88 2.30", "tfac: O140–Hf99 2.14, O149–Hf93 2.50, O149–Hf99 2.33"], "rise_from_its_starting_place_Å": 1.51, "bader_charges_e": {"Hf99": 2.71, "O112": -1.24, "O121": -1.26, "O126": -1.27, "O135": -1.26, "O140": -1.24, "O149": -1.28, "sum over the ligands": -2.34}, "gap_eV": {"r²SCAN+rVV10": 2.36, "HSE06-D3(BJ)": 3.4}, "dipole_e_Å": 0.7}, {"state": "the surface with 4 tfac on its Hf atom and 4 H on its O atoms", "formula": "Hf₃₆C₂₀H₂₀O₈₀F₁₂", "other_starts_relaxed_by_dft_lie_higher_by_eV": [0.08, 0.09, 1.39, 1.58, 1.59], "bonded_neighbours_Å": {"Hf99": "O108 1.97, O105 2.04, O126 2.09, O140 2.09, O112 2.10, O154 2.18", "H109": "O106 0.96", "H110": "O102 0.97", "H111": "O75 0.97", "H168": "O96 0.98"}, "bonds_that_tie_it_to_the_surface_Å": {"Hf99": [1.97, 2.04]}, "ligands'_bonds_to_metal_atoms_Å": ["tfac: O112–Hf99 2.10, O121–Hf89 2.23", "tfac: O126–Hf99 2.09, O135–Hf98 2.21", "tfac: O140–Hf99 2.09, O149–Hf91 2.21", "tfac: O154–Hf93 2.63, O154–Hf99 2.18, O163–Hf90 2.16"], "rise_from_its_starting_place_Å": 2.29, "bader_charges_e": {"Hf99": 2.76, "O112": -1.25, "O121": -1.25, "O126": -1.26, "O135": -1.24, "O140": -1.26, "O149": -1.24, "O154": -1.28, "O163": -1.27, "sum over the ligands": -3.02}, "gap_eV": {"r²SCAN+rVV10": 2.57, "HSE06-D3(BJ)": 3.65}, "band_edges_from_the_vacuum_eV": {"r²SCAN+rVV10": {"highest_filled": -6.18, "lowest_empty": -3.62}, "HSE06-D3(BJ)": {"highest_filled": -6.89, "lowest_empty": -3.24}}, "dipole_e_Å": 0.49, "positions_Å": "O75 -0.24 2.70 12.30; Hf89 -4.23 2.09 13.47; Hf90 -3.58 9.36 13.38; Hf91 -7.39 3.24 13.75; Hf93 -1.14 6.97 13.66; O96 0.24 5.33 14.28; Hf98 -6.82 7.15 13.98; Hf99 -3.58 6.00 16.16; O102 -2.23 1.33 14.25; O105 -2.53 5.58 14.46; O106 0.48 2.63 14.88; O108 -5.01 6.24 14.82; H109 0.94 2.76 15.71; H110 -1.54 1.90 14.62; H111 -1.06 3.03 12.70; O112 -2.18 4.69 17.03; C113 -1.92 3.58 17.58; C114 -0.68 3.66 18.47; F115 -0.31 2.48 19.00; F116 0.37 4.11 17.74; F117 -0.85 4.52 19.48; C118 -2.59 2.38 17.48; C119 -3.60 2.02 16.55; C120 -4.21 0.67 16.72; O121 -3.95 2.75 15.59; H122 -2.27 1.59 18.16; H123 -5.06 0.51 16.06; H124 -4.51 0.51 17.76; H125 -3.47 -0.11 16.49; O126 -4.24 7.45 17.52; C127 -5.07 7.60 18.48; C128 -4.43 8.12 19.78; F129 -5.05 7.70 20.88; F130 -3.14 7.78 19.87; F131 -4.47 9.48 19.78; C132 -6.42 7.36 18.49; C133 -7.20 6.99 17.34; C134 -8.47 6.23 17.58; O135 -6.88 7.32 16.18; H136 -6.92 7.37 19.44; H137 -8.33 5.49 18.38; H138 -8.80 5.75 16.66; H139 -9.24 6.93 17.91; O140 -4.89 4.80 17.27; C141 -5.36 4.11 18.22; C142 -4.71 4.28 19.61; F143 -4.28 3.11 20.11; F144 -5.60 4.78 20.49; F145 -3.67 5.12 19.57; C146 -6.42 3.24 18.19; C147 -7.26 2.98 17.07; C148 -8.54 2.25 17.34; O149 -7.01 3.39 15.91; H150 -6.70 2.78 19.13; H151 -8.82 1.66 16.47; H152 -9.33 3.00 17.50; H153 -8.48 1.65 18.25; O154 -1.90 7.40 16.14; C155 -1.46 8.39 16.83; C156 -0.10 8.10 17.46; F157 -0.24 7.23 18.48; F158 0.71 7.53 16.56; F159 0.51 9.19 17.94; C160 -2.09 9.57 17.11; C161 -3.35 9.94 16.55; C162 -4.18 11.01 17.16; O163 -3.81 9.37 15.53; H164 -1.64 10.22 17.84; H165 -4.44 11.74 16.39; H166 -5.12 10.55 17.48; H167 -3.72 11.49 18.01; H168 0.03 4.40 14.53"}, {"state": "Htfac", "formula": "C₅H₅O₂F₃", "bonded_neighbours_Å": {"H1": "O11 1.02"}, "bader_charges_e": {"H1": 0.65, "O11": -1.19}}, {"state": "the surface without its Hf atom and with 4 H in its place", "formula": "Hf₃₅H₄O₇₂", "other_starts_relaxed_by_dft_lie_higher_by_eV": [0.09, 0.2], "bonded_neighbours_Å": {"H108": "O96 0.98", "H109": "O75 0.97", "H110": "O105 0.96", "H111": "O107 0.96", "O75": "H109 0.97, Hf54 2.10, Hf82 2.17", "O105": "H110 0.96, Hf82 2.00", "O78": "Hf89 2.06, Hf57 2.10, Hf84 2.11", "O96": "H108 0.98, Hf88 2.06, Hf93 2.27", "O104": "Hf93 1.97, Hf84 1.97", "O101": "Hf89 2.02, Hf92 2.03"}, "gap_eV": {"r²SCAN+rVV10": 4.55, "HSE06-D3(BJ)": 5.66}, "dipole_e_Å": 0.05, "positions_Å": "O75 -0.25 2.63 12.32; O78 -3.16 3.58 12.61; O96 0.25 5.31 14.26; O101 -2.56 1.29 14.37; O104 -2.44 5.64 14.39; O105 0.59 2.65 14.92; O107 -5.31 6.28 14.92; H108 0.07 4.40 14.58; H109 -1.04 2.93 12.79; H110 -0.25 2.29 15.24; H111 -5.53 5.53 15.48"}, {"state": "Hf(tfac)₄", "formula": "HfC₂₀H₁₆O₈F₁₂", "other_starts_relaxed_by_dft_lie_higher_by_eV": [0.0], "bonded_neighbours_Å": {"Hf1": "8 O at 2.14 to 2.20"}, "bader_charges_e": {"Hf1": 2.81, "O2": -1.22, "O11": -1.23, "O16": -1.22, "O25": -1.23, "O30": -1.21, "O39": -1.24, "O44": -1.22, "O53": -1.23}, "homo_lumo_gap_eV": {"r²SCAN+rVV10": 3.38, "HSE06-D3(BJ)": 4.22}, "positions_Å": "Hf1 10.00 9.91 11.17; O2 8.51 9.09 9.77; C3 8.64 8.41 8.72; C4 7.33 8.28 7.93; F5 7.47 7.60 6.79; F6 6.86 9.50 7.61; F7 6.40 7.67 8.67; C8 9.78 7.78 8.25; C9 10.95 7.77 9.03; C10 12.17 7.05 8.55; O11 11.05 8.35 10.15; H12 9.75 7.24 7.32; H13 12.58 6.44 9.36; H14 12.93 7.80 8.31; H15 11.98 6.44 7.67; O16 10.53 10.81 9.24; C17 9.88 11.53 8.44; C18 10.58 11.70 7.08; F19 11.77 12.29 7.24; F20 10.79 10.50 6.52; F21 9.86 12.44 6.22; C22 8.68 12.17 8.67; C23 8.09 12.14 9.95; C24 6.82 12.87 10.21; O25 8.59 11.51 10.93; H26 8.22 12.75 7.89; H27 6.02 12.13 10.35; H28 6.90 13.43 11.14; H29 6.54 13.53 9.40; O30 12.02 10.63 11.29; C31 12.73 11.04 12.24; C32 14.22 11.09 11.89; F33 14.98 11.50 12.92; F34 14.66 9.88 11.52; F35 14.43 11.93 10.87; C36 12.31 11.45 13.49; C37 10.94 11.50 13.80; C38 10.48 12.04 15.11; O39 10.03 11.11 13.00; H40 13.03 11.79 14.22; H41 10.02 11.22 15.68; H42 11.29 12.47 15.70; H43 9.70 12.78 14.95; O44 10.92 8.59 12.67; C45 10.51 8.16 13.78; C46 11.61 7.50 14.62; F47 11.17 7.05 15.81; F48 12.15 6.47 13.96; F49 12.60 8.38 14.87; C50 9.22 8.21 14.28; C51 8.17 8.68 13.47; C52 6.75 8.63 13.96; O53 8.34 9.15 12.31; H54 9.00 7.80 15.25; H55 6.13 8.13 13.22; H56 6.38 9.66 14.04; H57 6.66 8.14 14.92"}, {"state": "H₂O", "formula": "H₂O", "bonded_neighbours_Å": {"H1": "O2 0.96"}, "bader_charges_e": {"H1": 0.57, "O2": -1.14}}]}, "notes_on_the_results": {"doubts": ["In the surface with 3 tfac on its Hf atom and 3 H on its O atoms the ligands come within 2.3 Å of their periodic images, so its energy is that of a crowded layer.", "In the surface with 4 tfac on its Hf atom and 4 H on its O atoms the ligands come within 2.4 Å of their periodic images, so its energy is that of a crowded layer."]}, "run_times": ["r²SCAN+rVV10 relaxation in our DFT code, with the learned potential PET-MAD choosing the steps, 19 runs (108 to 168 atoms): 40 to 1,173 s each on 16 vCPUs (AMD EPYC, AMD EPYC 9755, Intel Xeon).", "r²SCAN+rVV10 single point in our DFT code, with a search for lower electronic states, 19 runs (108 to 168 atoms): 88 to 884 s each on 16 vCPUs (AMD EPYC, AMD EPYC 9755, Intel Xeon).", "search for low forms with the learned potential PET-MAD and D3(BJ), 10 runs (111 to 168 atoms): 1,088 to 8,841 s each on 16 vCPUs (AMD EPYC, Intel Xeon).", "search for low forms with the learned potential PET-MAD and D3(BJ), 2 runs (108 to 111 atoms): 1,807 to 2,414 s each on 32 vCPUs (AMD EPYC).", "rev-vdW-DF2 single point in our DFT code, with a search for lower electronic states, 5 runs (108 to 168 atoms): 42 to 194 s each on 16 vCPUs (AMD EPYC, AMD EPYC 9755).", "RPBE single point in our DFT code, with a search for lower electronic states, 5 runs (108 to 168 atoms): 43 to 166 s each on 16 vCPUs (AMD EPYC, AMD EPYC 9755, Intel Xeon).", "HSE06-D3(BJ) single point in our DFT code, with a search for lower electronic states, 3 runs (108 to 111 atoms): 19 to 24 s each on one H200.", "ωB97M-V single point in our DFT code, with a search for lower electronic states, 3 runs (108 to 111 atoms): 45 to 53 s each on one H200.", "HSE06-D3(BJ) single point in our DFT code, with a search for lower electronic states (153 atoms): 24 s on one H100.", "ωB97M-V single point in our DFT code, with a search for lower electronic states (153 atoms): 54 s on one H100.", "HSE06-D3(BJ) single point in our DFT code, with a search for lower electronic states (168 atoms): 634 s on 16 vCPUs (AMD EPYC).", "ωB97M-V single point in our DFT code, with a search for lower electronic states (168 atoms): 3,672 s on 16 vCPUs (Intel Xeon).", "search for a molecule's low forms with the learned potential OrbMol-v2, 3 runs (3 to 57 atoms): 8 to 464 s each on 8 vCPUs (AMD EPYC, Intel Xeon).", "r²SCAN+rVV10 relaxation of a molecule in our DFT code, with the learned potential OrbMol-v2 choosing the steps, 4 runs (3 to 57 atoms): 14 to 250 s each on 16 vCPUs (AMD EPYC, Intel Xeon).", "r²SCAN+rVV10 single point of a molecule in our DFT code, with a search for lower electronic states, 3 runs (15 to 57 atoms): 43 to 143 s each on 16 vCPUs (AMD EPYC).", "rev-vdW-DF2 single point of a molecule in our DFT code, with a search for lower electronic states, 2 runs (15 to 57 atoms): 20 to 53 s each on 16 vCPUs (AMD EPYC).", "RPBE single point of a molecule in our DFT code, with a search for lower electronic states, 2 runs (15 to 57 atoms): 10 to 35 s each on 16 vCPUs (AMD EPYC).", "HSE06-D3(BJ) single point of a molecule in our DFT code, with a search for lower electronic states, 2 runs (15 to 57 atoms): 19 to 22 s each on one H200.", "ωB97M-V single point of a molecule in our DFT code, with a search for lower electronic states, 2 runs (15 to 57 atoms): 22 to 36 s each on one H200.", "r²SCAN+rVV10 single point of a molecule in our DFT code, with a search for lower electronic states (3 atoms): 32 s on 8 vCPUs (AMD EPYC).", "rev-vdW-DF2 single point of a molecule in our DFT code, with a search for lower electronic states (3 atoms): 18 s on 8 vCPUs (AMD EPYC).", "RPBE single point of a molecule in our DFT code, with a search for lower electronic states (3 atoms): 11 s on 8 vCPUs (AMD EPYC).", "HSE06-D3(BJ) single point of a molecule in our DFT code, with a search for lower electronic states (3 atoms): 20 s on 8 vCPUs (AMD EPYC).", "ωB97M-V single point of a molecule in our DFT code, with a search for lower electronic states (3 atoms): 66 s on 8 vCPUs (AMD EPYC).", "r²SCAN+rVV10 single point of the bulk crystal in our DFT code, with a search for lower electronic states (12 atoms): 11 s on 16 vCPUs (AMD EPYC).", "rev-vdW-DF2 single point of the bulk crystal in our DFT code, with a search for lower electronic states (12 atoms): 7 s on 16 vCPUs (AMD EPYC).", "RPBE single point of the bulk crystal in our DFT code, with a search for lower electronic states (12 atoms): 6 s on 16 vCPUs (AMD EPYC).", "HSE06-D3(BJ) single point of the bulk crystal in our DFT code, with a search for lower electronic states (12 atoms): 18 s on one H100.", "ωB97M-V single point of the bulk crystal in our DFT code, with a search for lower electronic states (12 atoms): 25 s on one H200."]}